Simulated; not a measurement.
{"formula": "La8Ge5Te", "space_group": "I-4", "property": "magnetic ground state among collinear orders", "method": {"name": "r²SCAN", "program": "dft", "known_error": "On metals with no moment on V to Ni or in an f shell in our tests, it told rightly whether a magnet has a net moment or is an antiferromagnet in 4 of 7, gave moments to 7 of 18 that have no magnetic order, and made weak magnets' moments several times too large. Its competing phases and elements may have used any of our builds. Put on one zero, their energies agreed within 0.13 meV per atom in nine of ten, but about one magnetic run in fifty ended in another state."}, "notes": ["The moments are spins alone, and a site's is that within a sphere whose radius is about 0.4 of its atom's shortest bond.", "A label such as La1 counts that element's sites, in the structure's order.", "The polarisation is averaged over about 0.1 eV.", "The values leave out spin–orbit coupling."], "caution": "Some of these results are doubtful; see the notes after them.", "structure": {"cell": {"a": 9.462, "c": 9.384}, "sites": [["La", "8g", 0.0659, 0.312, 0.9363], ["La", "8g", 0.0716, 0.1706, 0.3125], ["Ge", "2a", 0, 0, 0], ["Ge", "8g", 0.1293, 0.2492, 0.6243], ["Te", "2c", 0, 0.5, 0.25]], "relaxed_in": "r²SCAN", "starting_structure": "a calculated one from the Alexandria database"}, "values": {"magnetic_order": "ferromagnetic", "kind_of_order_is_decided_in_this_method": false, "net_moment_μB_per_formula_unit": 1.52, "magnetisation_T": 0.042, "site_moments_μB": {"La1": 0.06, "La2": 0.09}, "spin_polarisation_at_fermi_level_percent": 31, "list_of_orders": [{"order": "parallel spins", "energy_meV_per_magnetic_atom": 0}, {"order": "no moments", "energy_meV_per_magnetic_atom": 0.9}]}, "ground_state": {"method": "r²SCAN", "program": "dft", "energy_above_hull_meV_per_atom": 20}, "notes_on_the_results": {"notes": ["By their coarse meshes of k-points, the list's energies can be several meV off.", "The magnetic order is undecided, since the lowest states are too close to rank with confidence. One of them has no moments, and the values are for another. The pairs that Te bridges at over 140° are La–Te–La at 6.38 Å (159°). DFT often gives a metal weak moments that the real one lacks, so this one's may not be real.", "This is the lowest state found from eight collinear starts. The list's distances and energies, per La, are from rougher runs with fewer k-points, on the structure relaxed from parallel spins. With the full k-points, and relaxed only where that promised a gain, the best other state lies 0.5 meV per La higher.", "Its states at the Fermi level have no value with spin–orbit coupling, since the ground state and the further runs with it and without it don't all have the same net moment, which may or may not be the coupling's doing."]}}